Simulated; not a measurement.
{"formula": "SrFe(CO3)2", "space_group": "P-1", "property": "effective masses", "method": {"name": "r²SCAN+U without spin–orbit coupling or phonons, as the bare bands' conductivity masses, averaged over each edge's carriers at 300 K", "program": "The DFT code and BoltzTraP2 26.3.1"}, "notes": ["A carrier's mass is the harmonic mean over directions.", "The distance to the next band is the least at one k-point, among the states within 0.1 eV of the edge.", "The moments are held in their order, which a real crystal may have lost at 300 K. Another order, even of nearly the same energy, can halve or double a heavy mass.", "Values are capped at 50 mₑ. A heavier mass is only rough, and the interpolation's noise can make it far too light.", "These masses can depend strongly on the U, and with the same U two codes differed by a quarter in one of our tests. Real carriers in such a crystal may hop as small polarons, which are left out.", "The remaining notes are on the crystal's structure and ground state.", "In our tests on oxides, the gap in r²SCAN with a U missed measured ones by 0.5 eV on average, and was about as often too wide as too narrow.", "r²SCAN+U can choose the wrong magnetic order, or give one to a crystal that really has none.", "With a U, an order of the d orbitals can distort a crystal far more than it really does."], "caution": "Some of these results are doubtful; see the notes after them.", "structure": {"cell": {"a": 4.912, "b": 4.916, "c": 6.205, "alpha": 90.56, "beta": 112.41, "gamma": 118.42}, "sites": [["Sr", "1a", 0, 0, 0], ["Fe", "1g", 0, 0.5, 0.5], ["C", "2i", 0.4773, 0.2409, 0.722], ["O", "2i", 0.2405, 0.2906, 0.7203], ["O", "2i", 0.2428, 0.5274, 0.2702], ["O", "2i", 0.438, 0.9651, 0.7305]], "relaxed_in": "r²SCAN+U (U = 2.5 eV on Fe)", "starting_structure": "a calculated one from the Open Quantum Materials Database"}, "values": {"electron_mass_mₑ": 3.3, "electron_masses_by_direction_mₑ": {"at 7° from b": 2.3, "at 9° from the normal to the bc plane": 3.7, "at 10° from c": 4.7}, "electron_density_of_states_mass_mₑ": 2.8, "effective_density_of_conduction_states_at_300_K_per_cm3": 1.2e+20, "distance_to_the_next_conduction_band_of_its_spin_eV": 0.2, "hole_mass_mₑ": "over 50", "hole_masses_by_direction_mₑ": {"at 25° from the normal to the ac plane": 44, "at 19° from [101]": "over 50", "at 20° from a": "over 50"}, "hole_density_of_states_mass_mₑ": 32, "effective_density_of_valence_states_at_300_K_per_cm3": 4.5e+21, "distance_to_the_next_valence_band_of_its_spin_eV": 1.15}, "ground_state": {"method": "r²SCAN+U", "program": "dft", "energy_above_hull_meV_per_atom": 22, "magnetic_order": "antiferromagnetic"}, "notes_on_the_results": {"notes": ["Holes: 44.0 mₑ at 25° from the normal to the ac plane, 300 at 19° from [101] and 510 at 20° from a, with a harmonic mean of 110. Their density-of-states mass, with all bands and valleys, is 32.0 mₑ. At the edge's own wavevector, the next band of its spin lies 1.30 eV lower. Among the states within 0.1 eV of the edge, that vertical distance falls to about 1.15 eV.", "The magnetic cell is twice as large as the crystal's primitive cell. That folds the bands, so the next band can be the same one, brought from another wavevector.", "The remaining notes are on the crystal's structure and ground state.", "The crystal's relaxation began in space group R-3m with 10 atoms in the primitive cell, and didn't keep that symmetry."], "on_the_method": {"known_error": "We have no test on magnets or on bands as narrow as its electrons' and holes', whose masses depend strongly on the functional and the U, and whose real carriers often hop as small polarons."}}, "run_times": {"this_property": ["r²SCAN+U single point with band energies, 5 runs (20 atoms, 168 k-points, spin-polarised): from 37 s (bands at 1 k-point) to 3.2 min (bands at 320 k-points) on 16 vCPUs (Intel Xeon), summing to 6.7 min.", "BoltzTraP2, band interpolation and Boltzmann transport (20 atoms, 8 bands, 266 irreducible k-points): 9 s on 4 vCPUs (AMD EPYC).", "Together these used 1.8 vCPU-hours."]}}